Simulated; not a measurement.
{"formula": "WMn2B", "space_group": "Cmcm", "property": "orbital make-up of the electronic states", "method": {"name": "r²SCAN, with Löwdin's projections of the states", "program": "our DFT code", "known_error": "In our tests on 61 crystals, our DFT code and VASP agreed within 0.05 eV on a centre and 1 point on a share nine times in ten, but another choice of orbitals often changes a share by 10 to 60% of itself, and typically moves a centre by 0.1 eV, or by 0.3 for an early metal's d and 0.7 for a metal's p."}, "notes": ["Our DFT code projects the states on free atoms' orbitals, made orthogonal by Löwdin's method, and our own script averages over energy, so counts and shares are approximate.", "A shell's centre is the mean energy of the middle 80% of its filled states, over all its element's atoms, and its marks are the means around their 10% and 90% points. Its count includes its share of the bonds, so a formally empty shell has one too.", "Energies are from the Fermi level, and states are counted down to −12 eV, or −17 for W 5d and B 2p. A shell may have gaps between its marks, so its centre is a mean and needn't be a level. Weight in a distant band can pull a mark far out, and the centre too.", "Densities of states are of both spins, and are converged to about 5%, except beside narrow peaks and in dips. Those at the Fermi level are averaged over about 0.1 eV, so beside a steep edge they take in its tail.", "The rest of the states lies in shells that aren't named, such as most elements' outer s, or in no orbital, as between the atoms. Most metals' empty p shells aren't projected on, so their neighbours' counts and shares take in part of that weight.", "These states are calculated without spin–orbit coupling, which would split W 5d.", "The remaining notes are on the crystal's structure and ground state.", "r²SCAN can give a metal moments that are too large, or that the real one lacks, and can choose the wrong order."], "values": {"filled_shells": {"W 5d": {"electrons_per_atom": 5.0, "centre_eV": -3.08, "lower_mark_eV": -6.0, "upper_mark_eV": -0.8}, "Mn 3d": {"electrons_per_atom": 5.8, "centre_eV": -2.26, "lower_mark_eV": -4.8, "upper_mark_eV": -0.5}, "B 2p": {"electrons_per_atom": 2.8, "centre_eV": -4.17, "lower_mark_eV": -6.4, "upper_mark_eV": -1.8}}, "states_at_the_fermi_level_per_eV_per_atom": 0.47, "mean_states_per_eV_per_atom_in_ranges_from_the_fermi_level": {"−1.5 to 0 eV": 0.91, "−0.3 to 0 eV": 0.69, "0 to 0.3 eV": 0.44, "0 to 1.5 eV": 0.59}, "shares_at_the_fermi_level_percent": {"Mn 3d": 67, "W 5d": 23, "B 2p": 4, "the rest": 6}, "states_at_the_fermi_level_per_eV_per_atom_of_its_element": {"W 5d": 0.43, "Mn 3d": 0.62, "B 2p": 0.07}}, "structure": {"cell": {"a": 3.09, "b": 8.541, "c": 6.559}, "sites": [["W", "4c", 0, 0.058, 0.25], ["Mn", "8f", 0, 0.3538, 0.0538], ["B", "4c", 0, 0.7672, 0.25]], "relaxed_in": "r²SCAN", "starting_structure": "a calculated one, made by putting other elements into a structure from the Materials Project or the Crystallography Open Database and relaxing it with the learned potential PET-OMat"}, "ground_state": {"method": "r²SCAN", "program": "our DFT code", "energy_above_hull_meV_per_atom": 68, "magnetic_order": "antiferromagnetic"}, "notes_on_the_results": {"notes": ["Within 1.5 eV of the Fermi level the density of states, per eV and atom and averaged over about 0.1 eV, is highest (1.24) at −0.65 eV. Within 1.5 eV of the Fermi level it is lowest (0.40) at +0.30 eV."]}, "run_times": {"this_property": ["Our DFT code, r²SCAN single point with density of states (16 atoms, 288 k-points, 1,680-point k-mesh for the density of states, spin-polarised): 60 s on 16 vCPUs (AMD EPYC)."]}}